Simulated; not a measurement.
{"what": "Modifying a surface, as before an etch: added O, on bare Cu(110)", "coverage": "12 O atoms in the cell, which is 16.7 per nm², or 3/2 for each (1×1) cell of the unreconstructed face", "series": "The coverage changes, through 1, 2, 4, 6, 8, 12 and 16 in the cell.", "method": "Plane-wave PAW DFT in our DFT code, with a smooth cutoff centred on 570 eV, a Γ-centred 3×5 mesh, a dipole correction, and Gaussian smearing of 0.2 eV, extrapolated to zero. Slabs and gases were relaxed in r²SCAN+rVV10. RPBE and rev-vdW-DF2 are single points on the r²SCAN+rVV10 structures and lattice, and of those only rev-vdW-DF2 has dispersion. The cell keeps the untreated lattice, so a modified layer can be strained. Energies have no zero-point, thermal or spin–orbit terms, and none is a barrier. Each slab's energy had a search for lower electronic states, spin-polarised ones included. Each gas is the lowest of a few shapes, in each functional's own lowest spin, which needn't be the measured ground state.", "starting_surface": "Cu₆₄, over 71.7 Å². The slab was cut from the bulk crystal, with 8 atomic layers. The lowest 3 are held at the bulk's places.", "search": "Basin hopping with short anneals, on the learned potentials PET-MAD-XS and PET-MAD-S (1.6), which have no spin, tried 11,968 structures, with the added atoms on the surface, in its bonds and beneath it. From the lowest, 200 more were tried on another learned potential. The lowest structures at a lower coverage (repeated at other sites) and with other added elements were also tried here, first on a learned potential. The surface's own atoms could move, but none was added or lost. A structure didn't count if a molecule had come off, if two like added atoms had bonded, if one lay among the held atoms, or if it stood over 6 Å above the starting top. DFT calculated 20 of them and relaxed 5, with PET-MAD-S choosing the optimiser's steps. DFT ranked them without spin, apart from the few that had a search for lower states, and then tried 19 of the others again with spin. The lowest in this cell needn't be the real surface's form, nor one that it can reach.", "known_errors": "This kind's check against measurements passed for structures, and missed for energies and levels. In r²SCAN+rVV10, 25 bond lengths of adatoms on metals, Si and Ge were off by a mean 1.3% (0.03 Å), and the commonest site was right in all 30 layers, though for I on Ni(100) the lowest structure was a rebuilt one, and not the measured overlayer. It overbound H, O, Cl and I on metals by a mean 12% of the bond to the free atom (0.41 eV in 14 cases, against a mark of 8%), and by 28% in the four with a halogen. On those 14, rev-vdW-DF2 erred by 12% and RPBE by 5%. They take the lowest calculated coverage, which can be below the measured one. In r²SCAN+rVV10, eight changes of a work function, ionisation energy or electron affinity were off by a mean 38% (0.51 eV, against a mark of 25%), and 11 of 12 measured signs were right. The largest error was 87% (2.6 eV), for O on diamond, where the search found a rebuilt layer that the real surface needn't have. Against nine measured enthalpies of reactions among main-group gases, the bare electronic energies were off by a mean 2% (0.16 eV) in r²SCAN+rVV10, 8% in RPBE, 5% in rev-vdW-DF2 and 2% in HSE06. Against four of tungsten's fluorides, which also lack spin–orbit coupling, r²SCAN+rVV10 overbound by a mean 7% (0.9 eV). Removal energies haven't been checked against measurements, and aren't etch rates. They can jump by several eV between coverages, with how well the hole heals. Of about 1,600 whose remaining atoms another calculation also reached, a fifth were over 10% lower with the rest in its lowest known form. RPBE's removal energies can be far below the others'. In one test each on Si, TiN and HfO₂, relaxing the slabs in RPBE at its own volume raised them by 1, 5 and 19% (up to 0.65 eV), which closed under a fifth of that difference. A second search, twice as hard and from another seed, ended over 0.05 eV a cell above or below the first in 3 of 78 plain overlayers, and in 33 of 76 rebuilt layers. Those 33 differed by a median 3% of the mean reaction energy (0.04 eV), and four by over 10%. On the same structures and one k-point, VASP differed from our DFT code by a mean 0.7% in both 173 reaction energies (0.01 eV) and 100 removal energies (0.03 eV). Lower structures can still have been missed. A rebuilt layer's shift of levels depends on the structure that its search ended in, which all the methods share. In 76 such layers a second search moved it by a mean 22% (0.24 eV) in r²SCAN+rVV10, and by up to 2 eV, with a change of sign. It moved 78 plain overlayers' shifts by a mean 4%, and seven of those by 0.05 to 0.5 eV.", "doubts": ["Some of these results are doubtful; see the notes after them."], "lowest_structure_in_r²SCAN+rVV10": "Back bonds broken in the cell: 46. Added atoms that lie beneath a neighbour: 8. Atoms other than H, N, O, S and halogens that lie over 1.2 Å from the starting places that they best match: 10 Cu (up to 2.4 Å; 4 lifted by over 1.5 Å, and at most 2.0). With so many moved, another matching of the atoms could give far fewer broken and new bonds. New bonds among the surface's own atoms: 8 Cu–Cu.", "reaction_energies_eV (negative is downhill)": [{"reaction": "1/2 O₂(g) → O(surface)", "mean_from_the_starting_surface": {"r²SCAN+rVV10": -1.64, "RPBE": -1.0, "rev-vdW-DF2": -1.49}, "methods_on_its_sign": "they agree", "mean_from_8_to_12_in_the_cell": {"r²SCAN+rVV10": -1.19, "RPBE": -0.61, "rev-vdW-DF2": -1.1}}, {"reaction": "O(g) → O(surface)", "mean_from_the_starting_surface": {"r²SCAN+rVV10": -4.47, "RPBE": -3.89, "rev-vdW-DF2": -4.57}, "methods_on_its_sign": "they agree"}, {"reaction": "H₂O(g) → O(surface) + H₂(g)", "mean_from_the_starting_surface": {"r²SCAN+rVV10": 0.84, "RPBE": 1.36, "rev-vdW-DF2": 0.93}, "methods_on_its_sign": "they agree"}], "taking_off_an_atom": {"about": "The energy to take one atom of the surface into the gas, alone or with ligands from within 5 Å. PET-MAD-S ranked up to 12 unlike atoms that have enough within that reach, mostly with only their own and the nearest others, and DFT relaxed what the easiest of those left behind. That had no further search, so each value is an upper bound on its reaction's energy in this cell. A lone atom was taken from a modified site. Bonds and moves are net changes, since a like atom can drop into the hole. Only these products were tried.", "from_this_surface": [{"leaves_as": "Cu(g)", "its_unpaired_electrons_in_r²SCAN+rVV10": 1, "energy_eV": {"r²SCAN+rVV10": 4.4, "RPBE": 3.33, "rev-vdW-DF2": 3.93}, "methods_on_the_sign": "they agree", "bonds_cut": {"Cu–Cu": 5, "Cu–O": 2}, "net_bonds_gained_by_the_rest": {"Cu–O": 3, "Cu–Cu": -2}, "atoms_tried": 7, "largest_move_of_the_rest_Å": 0.94, "doubts": ["Some of these results are doubtful; see the notes after them."], "notes_on_the_results": {"doubts": ["It's magnetic in r²SCAN+rVV10 (1.6 μB over all atoms) but hardly or not at all in RPBE, so that may be r²SCAN's known excess of magnetism."]}}, {"leaves_as": "CuO(g)", "its_unpaired_electrons_in_r²SCAN+rVV10": 1, "energy_eV": {"r²SCAN+rVV10": 5.69, "RPBE": 4.03, "rev-vdW-DF2": 5.13}, "methods_on_the_sign": "they agree", "bonds_cut": {"Cu–Cu": 6, "Cu–O": 4}, "net_bonds_gained_by_the_rest": {"Cu–Cu": 7}, "its_ligands": "It had 1 of its 1 ligand already.", "atoms_tried": 7, "largest_move_of_the_rest_Å": 1.4, "doubts": ["Some of these results are doubtful; see the notes after them."], "notes_on_the_results": {"doubts": ["It's magnetic in r²SCAN+rVV10 (1.3 μB over all atoms) but hardly or not at all in RPBE, so that may be r²SCAN's known excess of magnetism."]}}], "from_the_starting_surface": [{"leaves_as": "Cu(g)", "its_unpaired_electrons_in_r²SCAN+rVV10": 1, "energy_eV": {"r²SCAN+rVV10": 4.51, "RPBE": 3.31, "rev-vdW-DF2": 3.91}, "methods_on_the_sign": "they agree", "bonds_cut": {"Cu–Cu": 7}, "atoms_tried": 3, "largest_move_of_the_rest_Å": 0.06}]}, "the_modified_layer": {"about": "All in r²SCAN+rVV10, as means over each group. For the surface's own atoms, two numbers are the values before and after the modification. Bonds are judged by distance. A back bond joins two of the starting surface's atoms, other than H and terminal groups, and counts as broken once it's 25% longer or another atom has gone into it. ICOHP (more negative for a stronger covalent bond, and not a bond energy) and the bond order ICOBI come from our DFT code's own, still provisional projection, and compare only between bonds of the same elements. Bader's charges are left out where their basins are in doubt. Löwdin's depend on the projection, and show only trends.", "added_atoms": [{"atoms": "8 O, bonded to 4 Cu, with at least one of those over 0.6 Å above it", "height_over_those_Å": 0.25, "Bader_charge_e": -1.1, "Löwdin_charge_e": -1.03, "O–Cu": {"length_Å": 1.918, "range_Å": [1.8, 2.1], "ICOHP_eV": -2.27, "ICOBI": 0.27}}, {"atoms": "4 O, bonded to 3 Cu", "height_over_those_Å": 0.56, "Bader_charge_e": -1.06, "Löwdin_charge_e": -0.99, "O–Cu": {"length_Å": 1.832, "range_Å": [1.79, 1.9], "ICOHP_eV": -3.01, "ICOBI": 0.39}}], "lowest_and_highest_added_atom_over_the_starting_top_Å": [-1.61, 2.14], "mean_distance_to_the_nearest_like_added_atom_Å": {"O": 2.82}, "the_surface's_atoms": [{"atoms": "8 Cu, bonded to 1 O of the added atoms", "rise_Å": 0.05, "Bader_charge_e": [0.0, 0.24], "change_of_Löwdin_charge_e": 0.18, "back_bonds_an_atom": {"before": 11.8, "kept": 9.5, "broken": 2.2, "new": {"Cu": 0.2}}, "kept_back_bonds": {"to": "Cu", "length_Å": [2.515, 2.569], "ICOHP_eV": [-0.84, -0.76], "ICOBI": [0.104, 0.106]}}, {"atoms": "10 Cu, bonded to 2 O of the added atoms", "rise_Å": 0.57, "Bader_charge_e": [0.0, 0.58], "change_of_Löwdin_charge_e": 0.46, "back_bonds_an_atom": {"before": 9.6, "kept": 5.8, "broken": 3.8, "new": {"Cu": 0.8}}, "kept_back_bonds": {"to": "Cu", "length_Å": [2.499, 2.634], "ICOHP_eV": [-0.88, -0.57], "ICOBI": [0.121, 0.078]}}, {"atoms": "4 lifted Cu, bonded to 2 O of the added atoms", "rise_Å": 1.84, "Bader_charge_e": [-0.01, 0.68], "change_of_Löwdin_charge_e": 0.53, "back_bonds_an_atom": {"before": 9.0, "kept": 4.5, "broken": 4.5, "new": {"Cu": 1.0}}, "kept_back_bonds": {"to": "Cu", "length_Å": [2.478, 2.769], "ICOHP_eV": [-0.92, -0.39], "ICOBI": [0.135, 0.055]}}, {"atoms": "2 Cu, bonded to 4 O of the added atoms", "rise_Å": 1.47, "Bader_charge_e": [0.0, 1.11], "change_of_Löwdin_charge_e": 0.96, "size_of_the_Hirshfeld_moment_μB": [0, 0.44], "back_bonds_an_atom": {"before": 7.0, "kept": 2.0, "broken": 5.0, "new": {"Cu": 1.0}}, "kept_back_bonds": {"to": "Cu", "length_Å": [2.459, 2.689], "ICOHP_eV": [-0.94, -0.28], "ICOBI": [0.14, 0.036]}}], "broken_back_bonds_in_the_cell": 46, "the_cell's_net_and_summed_absolute_moments_μB": {"after": [-0.0, 1.4]}}, "levels_eV": {"work_function_before_and_after": {"r²SCAN+rVV10": [4.54, 5.34], "RPBE": [4.3, 4.93], "rev-vdW-DF2": [4.73, 5.43]}, "its_change": {"r²SCAN+rVV10": 0.8, "RPBE": 0.64, "rev-vdW-DF2": 0.7}}, "other_structures": {"others_that_r²SCAN+rVV10_relaxed_to_within_0.01_to_0.2_eV_a_cell": 2, "some_with_other_sites_or_bonds (which needn't be the next lowest)": [{"r²SCAN+rVV10_energy_above_this_one_eV_a_cell": 0.26, "added_atoms": "5 O bonded to 3 Cu; 5 O bonded to 4 Cu, with at least one of those over 0.6 Å above it; 1 O bonded to 4 Cu; 1 O bonded to 5 Cu, with at least one of those over 0.6 Å above it. Broken bonds of the surface's own: 43. New ones: 4."}]}, "structure": {"about": "Relaxed in r²SCAN+rVV10, in Cartesian Å, and without its 32 deepest atoms.", "cell": [[10.07, 0.0, 0.0], [0.0, 7.121, 0.0], [0.0, 0.0, 28.0]], "added": ["O 3.41 5.06 12.86", "O 8.45 1.50 12.86", "O 0.42 6.93 12.30", "O 5.46 3.37 12.30", "O 1.88 2.04 11.53", "O 6.92 5.60 11.53", "O 4.80 7.04 11.42", "O 9.83 3.48 11.42", "O 2.27 5.31 9.34", "O 7.30 1.75 9.34", "O 3.87 2.53 9.12", "O 8.91 6.09 9.12"], "others": ["Cu 1.99 6.07 12.44", "Cu 7.02 2.51 12.44", "Cu 5.16 5.24 12.20", "Cu 0.13 1.68 12.20", "Cu 2.69 3.55 12.18", "Cu 7.73 7.11 12.18", "Cu 3.32 0.96 11.55", "Cu 8.35 4.52 11.55", "Cu 9.74 6.56 10.69", "Cu 4.71 3.00 10.69", "Cu 6.07 0.85 10.41", "Cu 1.03 4.41 10.41", "Cu 3.75 6.00 10.22", "Cu 8.78 2.44 10.22", "Cu 6.36 5.33 9.64", "Cu 1.32 1.77 9.64", "Cu 7.50 3.48 8.30", "Cu 2.47 7.04 8.30", "Cu 0.04 0.18 8.29", "Cu 5.08 3.74 8.29", "Cu 7.46 0.07 8.28", "Cu 2.43 3.63 8.28", "Cu 10.03 3.43 8.28", "Cu 5.00 6.99 8.28", "Cu 8.81 5.30 7.17", "Cu 3.78 1.74 7.17", "Cu 6.33 5.34 7.06", "Cu 1.29 1.78 7.06", "Cu 6.25 1.76 6.99", "Cu 1.22 5.32 6.99", "Cu 8.80 1.79 6.95", "Cu 3.77 5.35 6.95"]}, "notes_on_the_results": {"doubts": ["It's magnetic in r²SCAN+rVV10 (1.4 μB over all atoms) but hardly or not at all in RPBE, so that may be r²SCAN's known excess of magnetism."]}, "run_times": ["r²SCAN+rVV10 relaxation of the starting surface in our DFT code, with other functionals' single points (64 atoms): 1,625 s on 16 vCPUs (AMD EPYC).", "r²SCAN+rVV10 relaxations of a gas in our DFT code, with other functionals' single points, 6 runs (1 to 3 atoms): 29 to 800 s each on 8 vCPUs (AMD EPYC).", "relaxations with the treatment undone, on the learned potential PET-MAD-S (1.6): 21 s on 32 vCPUs (Intel Xeon).", "r²SCAN+rVV10 relaxations of the surfaces that products leave behind, in our DFT code, with other functionals' single points, 2 runs (63 to 74 atoms): 877 to 6,641 s each on 32 vCPUs (AMD EPYC, Intel Xeon).", "basin hopping on the learned potentials PET-MAD-XS and PET-MAD-S (1.6), 2 runs (76 atoms): 1,574 to 1,710 s each on 16 vCPUs (AMD EPYC, Intel Xeon).", "random changes to structures, with no calculation: 8 s on 4 vCPUs (Intel Xeon).", "relaxations with a learned potential, and not DFT, 4 runs (76 atoms): 1 to 13 s each on one shared H100.", "r²SCAN+rVV10 relaxations of a coverage's candidates in our DFT code, with other functionals' single points, 2 runs (76 atoms): 2,894 to 9,892 s each on 32 vCPUs (AMD EPYC, Intel Xeon)."]}